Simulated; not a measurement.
{"material": "amorphous In₂O₃ on 4H-SiC", "family": "amorphous insulators on GaN and silicon carbide", "design": {"channel": "4H-SiC", "host": "In", "guest": null, "share": 0.4, "nitrogen": 0}, "what": "one periodic stack of amorphous In₂O₃ and 4H-SiC(0001), with two interfaces", "formula": "In44C120H24O78Si120", "method": "Quenched from the melt with the learned potential PET-MAD, and partly relaxed in r²SCAN with the channel's inner planes held. The barriers use this stack's line-up, HSE06 edges for the channel, and dielectric-dependent PBE0 edges for the vibrating glass. The channel is two mirrored halves, whose backs are capped with hydrogen and face each other across a gap.", "check_against_measurements": {"summary": "Barriers for holes were compared with 18 photoemission values from three groups, mostly of simple oxides on GaN. A change of insulator within one group's values was 0.63 eV off, against 1.03 eV for predicting no change, but among the metal oxides alone it was hardly better than predicting no change. Barriers for electrons failed the same check (1.6 eV off, no better than no change), and oxynitrides, the interface's own dipole and the other properties are unchecked.", "properties": {"barrier for holes": {"bar": "missed, with an error in a change of 0.63 eV, where 0.5 was allowed and predicting no change gives 1.03", "least_change_taken_as_resolved": "0.65 eV"}}, "failed": {"barrier for electrons": "an error in a change of 1.63 eV, against a bar of 0.50 and 1.60 for predicting no change"}}, "caveats": ["The hybrid's gaps of these glasses can miss those of real films by about 2 eV either way. Silica's is 9.9 eV against a measured 8.9 (Afanas'ev and Stesmans, 2000), and MgO's barriers on GaN are 2.3 eV for holes and 0.1 for electrons, against a measured 1.2 and 2.8 (Supardan and colleagues, 2019)."], "caution": "Some of these results are doubtful; see the notes after them.", "quench_ps": 13.8, "barriers_ev": {"electrons": -2.826, "holes": 2.042}, "r2scan_gap_at_one_k_point_ev": 0.382, "largest_force_left_ev_angstrom": 0.078, "structure_from_learned_potential": {"lattice_angstrom": [[9.228, 5.328, 0.0], [-9.228, 5.328, 0.0], [0.0, 0.0, 46.938]], "sites_fractional": [["Si", 0.0001, 0.5, 0.5835], ["Si", 0.1681, 0.8363, 0.5846], ["Si", 0.0015, 0.0047, 0.5842], ["Si", 0.1683, 0.3401, 0.5827], ["Si", 0.3349, 0.6691, 0.5852], ["Si", 0.3302, 0.1691, 0.5849], ["Si", 0.4999, 0.501, 0.5846], ["Si", 0.6672, 0.8344, 0.5836], ["Si", 0.4995, 0.0013, 0.5843], ["Si", 0.665, 0.3331, 0.5846], ["Si", 0.8346, 0.6676, 0.584], ["Si", 0.8317, 0.166, 0.584], ["C", 0.1672, 0.6681, 0.571], ["C", 0.3339, 0.0035, 0.5711], ["C", 0.1665, 0.1699, 0.5705], ["C", 0.3366, 0.5045, 0.5702], ["C", 0.501, 0.8358, 0.5708], ["C", 0.4992, 0.3339, 0.5712], ["C", 0.6674, 0.6674, 0.5708], ["C", 0.8337, 0.0011, 0.5705], ["C", 0.6661, 0.168, 0.5707], ["C", 0.8321, 0.4999, 0.5708], ["C", 0.0003, 0.8361, 0.5709], ["C", 0.9976, 0.3332, 0.5701], ["Si", 0.1669, 0.6669, 0.5307], ["Si", 0.3335, 0.0007, 0.5307], ["Si", 0.1667, 0.1669, 0.5304], ["Si", 0.3343, 0.5012, 0.5304], ["Si", 0.5, 0.8337, 0.5306], ["Si", 0.4997, 0.3333, 0.5307], ["Si", 0.6666, 0.6667, 0.5305], ["Si", 0.8334, 0.0002, 0.5304], ["Si", 0.6665, 0.167, 0.5305], ["Si", 0.8328, 0.4998, 0.5305], ["Si", 0.9999, 0.8338, 0.5306], ["Si", 0.9992, 0.3332, 0.5302], ["C", 0.1667, 0.5, 0.5169], ["C", 0.3333, 0.8333, 0.5169], ["C", 0.1667, 1.0, 0.5169], ["C", 0.3333, 0.3333, 0.5169], ["C", 0.5, 0.6667, 0.5169], ["C", 0.5, 0.1667, 0.5169], ["C", 0.6667, 0.5, 0.5169], ["C", 0.8333, 0.8333, 0.5169], ["C", 0.6667, 1.0, 0.5169], ["C", 0.8333, 0.3333, 0.5169], ["C", 0.0, 0.6667, 0.5169], ["C", 0.0, 0.1667, 0.5169], ["Si", 0.1667, 0.5, 0.4766], ["Si", 0.3333, 0.8333, 0.4766], ["Si", 0.1667, 1.0, 0.4766], ["Si", 0.3333, 0.3333, 0.4766], ["Si", 0.5, 0.6667, 0.4766], ["Si", 0.5, 0.1667, 0.4766], ["Si", 0.6667, 0.5, 0.4766], ["Si", 0.8333, 0.8333, 0.4766], ["Si", 0.6667, 1.0, 0.4766], ["Si", 0.8333, 0.3333, 0.4766], ["Si", 0.0, 0.6667, 0.4766], ["Si", 0.0, 0.1667, 0.4766], ["C", 0.1667, 0.6667, 0.4631], ["C", 0.3333, 0.0, 0.4631], ["C", 0.1667, 0.1667, 0.4631], ["C", 0.3333, 0.5, 0.4631], ["C", 0.5, 0.8333, 0.4631], ["C", 0.5, 0.3333, 0.4631], ["C", 0.6667, 0.6667, 0.4631], ["C", 0.8333, 0.0, 0.4631], ["C", 0.6667, 0.1667, 0.4631], ["C", 0.8333, 0.5, 0.4631], ["C", 0.0, 0.8333, 0.4631], ["C", 0.0, 0.3333, 0.4631], ["Si", 0.1667, 0.6667, 0.4229], ["Si", 0.3333, 0.0, 0.4229], ["Si", 0.1667, 0.1667, 0.4229], ["Si", 0.3333, 0.5, 0.4229], ["Si", 0.5, 0.8333, 0.4229], ["Si", 0.5, 0.3333, 0.4229], ["Si", 0.6667, 0.6667, 0.4229], ["Si", 0.8333, 0.0, 0.4229], ["Si", 0.6667, 0.1667, 0.4229], ["Si", 0.8333, 0.5, 0.4229], ["Si", 0.0, 0.8333, 0.4229], ["Si", 0.0, 0.3333, 0.4229], ["C", 1.0, 0.5, 0.4096], ["C", 0.1667, 0.8333, 0.4096], ["C", 0.0, 0.0, 0.4096], ["C", 0.1667, 0.3333, 0.4096], ["C", 0.3333, 0.6667, 0.4096], ["C", 0.3333, 0.1667, 0.4096], ["C", 0.5, 0.5, 0.4096], ["C", 0.6667, 0.8333, 0.4096], ["C", 0.5, 1.0, 0.4096], ["C", 0.6667, 0.3333, 0.4096], ["C", 0.8333, 0.6667, 0.4096], ["C", 0.8333, 0.1667, 0.4096], ["Si", 1.0, 0.5, 0.3693], ["Si", 0.1667, 0.8333, 0.3693], ["Si", 0.0, 0.0, 0.3693], ["Si", 0.1667, 0.3333, 0.3693], ["Si", 0.3333, 0.6667, 0.3693], ["Si", 0.3333, 0.1667, 0.3693], ["Si", 0.5, 0.5, 0.3693], ["Si", 0.6667, 0.8333, 0.3693], ["Si", 0.5, 1.0, 0.3693], ["Si", 0.6667, 0.3333, 0.3693], ["Si", 0.8333, 0.6667, 0.3693], ["Si", 0.8333, 0.1667, 0.3693], ["C", 0.1667, 0.6667, 0.3558], ["C", 0.3333, 0.0, 0.3558], ["C", 0.1667, 0.1667, 0.3558], ["C", 0.3333, 0.5, 0.3558], ["C", 0.5, 0.8333, 0.3558], ["C", 0.5, 0.3333, 0.3558], ["C", 0.6667, 0.6667, 0.3558], ["C", 0.8333, 0.0, 0.3558], ["C", 0.6667, 0.1667, 0.3558], ["C", 0.8333, 0.5, 0.3558], ["C", 0.0, 0.8333, 0.3558], ["C", 0.0, 0.3333, 0.3558], ["H", 0.1667, 0.6667, 0.333], ["H", 0.3333, 0.0, 0.333], ["H", 0.1667, 0.1667, 0.333], ["H", 0.3333, 0.5, 0.333], ["H", 0.5, 0.8333, 0.333], ["H", 0.5, 0.3333, 0.333], ["H", 0.6667, 0.6667, 0.333], ["H", 0.8333, 0.0, 0.333], ["H", 0.6667, 0.1667, 0.333], ["H", 0.8333, 0.5, 0.333], ["H", 0.0, 0.8333, 0.333], ["H", 0.0, 0.3333, 0.333], ["Si", 0.9981, 0.501, 0.9989], ["Si", 0.1674, 0.836, 0.9994], ["Si", 0.9988, 0.0033, 0.0003], ["Si", 0.1647, 0.3335, 0.0], ["Si", 0.3326, 0.6667, 1.0], ["Si", 0.3336, 0.1692, 0.9996], ["Si", 0.5022, 0.5055, 0.9998], ["Si", 0.6676, 0.8379, 0.9992], ["Si", 0.499, 0.0016, 0.998], ["Si", 0.6647, 0.3345, 0.0003], ["Si", 0.8337, 0.6686, 0.9993], ["Si", 0.8312, 0.1682, 0.9987], ["C", 0.1656, 0.6681, 0.0126], ["C", 0.3327, 0.0015, 0.013], ["C", 0.1667, 0.1685, 0.0134], ["C", 0.3327, 0.5003, 0.0132], ["C", 0.4989, 0.8348, 0.0125], ["C", 0.4989, 0.3363, 0.0132], ["C", 0.6684, 0.6704, 0.0132], ["C", 0.8331, 0.003, 0.0134], ["C", 0.665, 0.1674, 0.013], ["C", 0.833, 0.5016, 0.0131], ["C", 0.0004, 0.8355, 0.0127], ["C", 0.9992, 0.3355, 0.0129], ["Si", 0.1665, 0.667, 0.0532], ["Si", 0.3333, 0.0002, 0.0532], ["Si", 0.1668, 0.167, 0.0535], ["Si", 0.3333, 0.4999, 0.0535], ["Si", 0.4999, 0.8339, 0.053], ["Si", 0.4996, 0.3337, 0.0534], ["Si", 0.6671, 0.6674, 0.0533], ["Si", 0.8331, 0.0006, 0.0533], ["Si", 0.6662, 0.1664, 0.0531], ["Si", 0.8334, 0.5002, 0.0533], ["Si", 0.0001, 0.8337, 0.0533], ["Si", 0.9996, 0.3337, 0.0532], ["C", 0.1667, 0.5, 0.0669], ["C", 0.3333, 0.8333, 0.0669], ["C", 0.1667, 1.0, 0.0669], ["C", 0.3333, 0.3333, 0.0669], ["C", 0.5, 0.6667, 0.0669], ["C", 0.5, 0.1667, 0.0669], ["C", 0.6667, 0.5, 0.0669], ["C", 0.8333, 0.8333, 0.0669], ["C", 0.6667, 1.0, 0.0669], ["C", 0.8333, 0.3333, 0.0669], ["C", 0.0, 0.6667, 0.0669], ["C", 0.0, 0.1667, 0.0669], ["Si", 0.1667, 0.5, 0.1073], ["Si", 0.3333, 0.8333, 0.1073], ["Si", 0.1667, 1.0, 0.1073], ["Si", 0.3333, 0.3333, 0.1073], ["Si", 0.5, 0.6667, 0.1073], ["Si", 0.5, 0.1667, 0.1073], ["Si", 0.6667, 0.5, 0.1073], ["Si", 0.8333, 0.8333, 0.1073], ["Si", 0.6667, 1.0, 0.1073], ["Si", 0.8333, 0.3333, 0.1073], ["Si", 0.0, 0.6667, 0.1073], ["Si", 0.0, 0.1667, 0.1073], ["C", 0.1667, 0.6667, 0.1207], ["C", 0.3333, 0.0, 0.1207], ["C", 0.1667, 0.1667, 0.1207], ["C", 0.3333, 0.5, 0.1207], ["C", 0.5, 0.8333, 0.1207], ["C", 0.5, 0.3333, 0.1207], ["C", 0.6667, 0.6667, 0.1207], ["C", 0.8333, 0.0, 0.1207], ["C", 0.6667, 0.1667, 0.1207], ["C", 0.8333, 0.5, 0.1207], ["C", 0.0, 0.8333, 0.1207], ["C", 0.0, 0.3333, 0.1207], ["Si", 0.1667, 0.6667, 0.1609], ["Si", 0.3333, 0.0, 0.1609], ["Si", 0.1667, 0.1667, 0.1609], ["Si", 0.3333, 0.5, 0.1609], ["Si", 0.5, 0.8333, 0.1609], ["Si", 0.5, 0.3333, 0.1609], ["Si", 0.6667, 0.6667, 0.1609], ["Si", 0.8333, 0.0, 0.1609], ["Si", 0.6667, 0.1667, 0.1609], ["Si", 0.8333, 0.5, 0.1609], ["Si", 0.0, 0.8333, 0.1609], ["Si", 0.0, 0.3333, 0.1609], ["C", 1.0, 0.5, 0.1742], ["C", 0.1667, 0.8333, 0.1742], ["C", 0.0, 0.0, 0.1742], ["C", 0.1667, 0.3333, 0.1742], ["C", 0.3333, 0.6667, 0.1742], ["C", 0.3333, 0.1667, 0.1742], ["C", 0.5, 0.5, 0.1742], ["C", 0.6667, 0.8333, 0.1742], ["C", 0.5, 1.0, 0.1742], ["C", 0.6667, 0.3333, 0.1742], ["C", 0.8333, 0.6667, 0.1742], ["C", 0.8333, 0.1667, 0.1742], ["Si", 1.0, 0.5, 0.2146], ["Si", 0.1667, 0.8333, 0.2146], ["Si", 0.0, 0.0, 0.2146], ["Si", 0.1667, 0.3333, 0.2146], ["Si", 0.3333, 0.6667, 0.2146], ["Si", 0.3333, 0.1667, 0.2146], ["Si", 0.5, 0.5, 0.2146], ["Si", 0.6667, 0.8333, 0.2146], ["Si", 0.5, 1.0, 0.2146], ["Si", 0.6667, 0.3333, 0.2146], ["Si", 0.8333, 0.6667, 0.2146], ["Si", 0.8333, 0.1667, 0.2146], ["C", 0.1667, 0.6667, 0.228], ["C", 0.3333, 0.0, 0.228], ["C", 0.1667, 0.1667, 0.228], ["C", 0.3333, 0.5, 0.228], ["C", 0.5, 0.8333, 0.228], ["C", 0.5, 0.3333, 0.228], ["C", 0.6667, 0.6667, 0.228], ["C", 0.8333, 0.0, 0.228], ["C", 0.6667, 0.1667, 0.228], ["C", 0.8333, 0.5, 0.228], ["C", 0.0, 0.8333, 0.228], ["C", 0.0, 0.3333, 0.228], ["H", 0.1667, 0.6667, 0.2508], ["H", 0.3333, 0.0, 0.2508], ["H", 0.1667, 0.1667, 0.2508], ["H", 0.3333, 0.5, 0.2508], ["H", 0.5, 0.8333, 0.2508], ["H", 0.5, 0.3333, 0.2508], ["H", 0.6667, 0.6667, 0.2508], ["H", 0.8333, 0.0, 0.2508], ["H", 0.6667, 0.1667, 0.2508], ["H", 0.8333, 0.5, 0.2508], ["H", 0.0, 0.8333, 0.2508], ["H", 0.0, 0.3333, 0.2508], ["O", 0.823, 0.1571, 0.619], ["In", 0.5986, 0.1388, 0.7099], ["O", 0.4969, 0.3089, 0.6761], ["In", 0.6537, 0.4816, 0.6502], ["O", 0.2961, 0.6316, 0.9081], ["O", 0.1381, 0.2282, 0.8558], ["In", 0.4577, 0.139, 0.6468], ["In", 0.692, 0.711, 0.9389], ["O", 0.0245, 0.0357, 0.9088], ["In", 0.8596, 0.3253, 0.6476], ["In", 0.1476, 0.2155, 0.6449], ["O", 0.8339, 0.6664, 0.9643], ["In", 0.5171, 0.167, 0.9375], ["In", 0.2855, 0.889, 0.8258], ["O", 0.3208, 0.6514, 0.965], ["O", 0.8488, 0.4992, 0.6672], ["O", 0.831, 0.1903, 0.791], ["In", 0.1704, 0.6703, 0.9384], ["In", 0.4548, 0.8143, 0.7646], ["In", 0.651, 0.0636, 0.8246], ["O", 0.3194, 0.1724, 0.62], ["O", 0.6063, 0.7685, 0.7452], ["O", 0.3263, 0.233, 0.795], ["In", 0.9842, 0.1753, 0.9379], ["O", 0.2867, 0.6509, 0.7345], ["In", 0.8703, 0.9582, 0.8753], ["O", 0.4933, 0.0023, 0.9637], ["O", 0.7352, 0.618, 0.7202], ["O", 0.6727, 0.8348, 0.6188], ["In", 0.3335, 0.4863, 0.9399], ["O", 0.8972, 0.9517, 0.7286], ["In", 0.6971, 0.7875, 0.7048], ["O", 0.4567, 0.9031, 0.8496], ["In", 0.8553, 0.8395, 0.6451], ["O", 0.659, 0.338, 0.9657], ["O", 0.8394, 0.6655, 0.6193], ["O", 0.3145, 0.4588, 0.6777], ["O", 0.5149, 0.8083, 0.6777], ["O", 0.1626, 0.3302, 0.9646], ["O", 0.4854, 0.3232, 0.861], ["O", 0.3161, 0.363, 0.9055], ["O", 0.426, 0.4204, 0.7459], ["O", 0.1421, 0.4494, 0.7876], ["O", 0.4174, 0.574, 0.8611], ["O", 0.0015, 0.6415, 0.9114], ["In", 0.9567, 0.3891, 0.8151], ["In", 0.3479, 0.8064, 0.7013], ["In", 0.4129, 0.1354, 0.7644], ["O", 0.9145, 0.9166, 0.835], ["In", 0.1955, 0.4252, 0.8772], ["O", 0.5083, 0.5234, 0.9648], ["In", 0.8046, 0.9875, 0.7693], ["O", 0.9953, 0.5086, 0.9637], ["In", 0.1473, 0.4725, 0.7018], ["O", 0.3351, 0.1685, 0.9646], ["O", 0.9949, 0.4951, 0.6184], ["O", 0.0052, 0.3156, 0.9057], ["O", 0.9906, 0.8002, 0.6736], ["O", 0.9098, 0.5036, 0.7837], ["O", 0.3417, 0.6764, 0.6194], ["O", 0.503, 0.0052, 0.6194], ["In", 0.4759, 0.7731, 0.8791], ["In", 0.814, 0.4851, 0.9362], ["O", 0.1727, 0.3602, 0.6167], ["O", 0.1575, 0.1374, 0.6831], ["In", 0.4452, 0.6199, 0.649], ["O", 0.0067, 0.295, 0.672], ["O", 0.6196, 0.9034, 0.7947], ["O", 0.8319, 0.1715, 0.9645], ["O", 0.9725, 0.4725, 0.7274], ["In", 0.1158, 0.6152, 0.7639], ["O", 0.6602, 0.3271, 0.6202], ["In", 0.6502, 0.9772, 0.6473], ["O", 0.2482, 0.0944, 0.7353], ["In", 0.1671, 0.9583, 0.6975], ["O", 0.5047, 0.5006, 0.6196], ["O", 0.2737, 0.809, 0.7843], ["O", 0.7845, 0.6091, 0.8573], ["In", 0.2246, 0.3267, 0.7693], ["O", 0.6715, 0.5429, 0.9156], ["O", 0.4514, 0.966, 0.7352], ["In", 0.5482, 0.3148, 0.8208], ["O", 0.6472, 0.5177, 0.8006], ["O", 0.6611, 0.1597, 0.6679], ["O", 0.8136, 0.9693, 0.6737], ["O", 0.2349, 0.0286, 0.8458], ["O", 0.0036, 0.0121, 0.9653], ["In", 0.5784, 0.531, 0.8768], ["O", 0.6725, 0.8474, 0.9647], ["In", 0.1182, 0.0978, 0.8216], ["In", 0.8174, 0.3155, 0.7568], ["O", 0.74, 0.2922, 0.8372], ["O", 0.671, 0.7937, 0.8959], ["O", 0.0873, 0.7885, 0.7308], ["O", 0.1565, 0.6532, 0.6806], ["O", 0.0241, 0.4554, 0.8573], ["O", 0.14, 0.3035, 0.7268], ["O", 0.3302, 0.065, 0.911], ["In", 0.3496, 0.323, 0.7062], ["O", 0.4879, 0.1027, 0.8037], ["O", 0.0402, 0.0953, 0.7798], ["O", 0.7016, 0.2903, 0.9114], ["O", 0.8482, 0.7879, 0.7773], ["O", 0.1662, 0.8352, 0.9636], ["In", 0.9825, 0.6283, 0.8684], ["O", 0.7643, 0.068, 0.863], ["O", 0.363, 0.9932, 0.6811], ["O", 0.0602, 0.7222, 0.8295], ["O", 0.6595, 0.6674, 0.6655], ["O", 0.783, 0.1376, 0.7295], ["O", 0.6111, 0.2758, 0.743], ["In", 0.0508, 0.6757, 0.6451], ["In", 0.9533, 0.1372, 0.7046], ["In", 0.1598, 0.0025, 0.9395], ["O", 0.1713, 0.8436, 0.6188], ["In", 0.8493, 0.7034, 0.8171], ["O", 0.005, 0.0159, 0.6196], ["In", 0.2861, 0.1792, 0.8796], ["In", 0.6356, 0.5861, 0.7598], ["In", 0.8232, 0.2707, 0.8796], ["In", 0.0417, 0.9248, 0.7556], ["In", 0.9165, 0.6152, 0.7068]]}, "structure_after_r2scan": {"lattice_angstrom": [[9.228, 5.328, 0.0], [-9.228, 5.328, 0.0], [0.0, 0.0, 46.938]], "sites_fractional": [["Si", 0.0003, 0.498, 0.5833], ["Si", 0.1684, 0.8348, 0.5845], ["Si", 0.0008, 0.001, 0.5835], ["Si", 0.168, 0.3381, 0.5832], ["Si", 0.3341, 0.6668, 0.5853], ["Si", 0.3312, 0.1665, 0.5843], ["Si", 0.4999, 0.4986, 0.5844], ["Si", 0.6668, 0.8316, 0.5834], ["Si", 0.4999, 0.9988, 0.5842], ["Si", 0.6653, 0.3305, 0.5843], ["Si", 0.8346, 0.6649, 0.5836], ["Si", 0.8321, 0.1638, 0.5838], ["C", 0.1671, 0.6666, 0.5711], ["C", 0.3344, 0.0013, 0.5711], ["C", 0.1666, 0.168, 0.5707], ["C", 0.3359, 0.5022, 0.5705], ["C", 0.5006, 0.8333, 0.5709], ["C", 0.4996, 0.332, 0.5712], ["C", 0.6674, 0.6652, 0.5708], ["C", 0.8332, 0.9986, 0.5705], ["C", 0.6664, 0.1656, 0.5707], ["C", 0.8323, 0.4976, 0.5708], ["C", 0.0004, 0.8335, 0.5708], ["C", 0.9982, 0.3314, 0.5703], ["Si", 0.1669, 0.6666, 0.5306], ["Si", 0.3336, 0.0003, 0.5305], ["Si", 0.1667, 0.1668, 0.5303], ["Si", 0.3341, 0.5008, 0.5304], ["Si", 0.4999, 0.8332, 0.5305], ["Si", 0.4998, 0.333, 0.5305], ["Si", 0.6666, 0.6663, 0.5303], ["Si", 0.8332, 0.9997, 0.5302], ["Si", 0.6665, 0.1665, 0.5304], ["Si", 0.8328, 0.4993, 0.5303], ["Si", 0.9999, 0.8332, 0.5304], ["Si", 0.9994, 0.3328, 0.5301], ["C", 0.1667, 0.5, 0.5169], ["C", 0.3333, 0.8333, 0.5169], ["C", 0.1667, 1.0, 0.5169], ["C", 0.3333, 0.3333, 0.5169], ["C", 0.5, 0.6667, 0.5169], ["C", 0.5, 0.1667, 0.5169], ["C", 0.6667, 0.5, 0.5169], ["C", 0.8333, 0.8333, 0.5169], ["C", 0.6667, 1.0, 0.5169], ["C", 0.8333, 0.3333, 0.5169], ["C", 0.0, 0.6667, 0.5169], ["C", 0.0, 0.1667, 0.5169], ["Si", 0.1667, 0.5, 0.4766], ["Si", 0.3333, 0.8333, 0.4766], ["Si", 0.1667, 1.0, 0.4766], ["Si", 0.3333, 0.3333, 0.4766], ["Si", 0.5, 0.6667, 0.4766], ["Si", 0.5, 0.1667, 0.4766], ["Si", 0.6667, 0.5, 0.4766], ["Si", 0.8333, 0.8333, 0.4766], ["Si", 0.6667, 1.0, 0.4766], ["Si", 0.8333, 0.3333, 0.4766], ["Si", 0.0, 0.6667, 0.4766], ["Si", 0.0, 0.1667, 0.4766], ["C", 0.1667, 0.6667, 0.4631], ["C", 0.3333, 0.0, 0.4631], ["C", 0.1667, 0.1667, 0.4631], ["C", 0.3333, 0.5, 0.4631], ["C", 0.5, 0.8333, 0.4631], ["C", 0.5, 0.3333, 0.4631], ["C", 0.6667, 0.6667, 0.4631], ["C", 0.8333, 0.0, 0.4631], ["C", 0.6667, 0.1667, 0.4631], ["C", 0.8333, 0.5, 0.4631], ["C", 0.0, 0.8333, 0.4631], ["C", 0.0, 0.3333, 0.4631], ["Si", 0.1667, 0.6667, 0.4229], ["Si", 0.3333, 0.0, 0.4229], ["Si", 0.1667, 0.1667, 0.4229], ["Si", 0.3333, 0.5, 0.4229], ["Si", 0.5, 0.8333, 0.4229], ["Si", 0.5, 0.3333, 0.4229], ["Si", 0.6667, 0.6667, 0.4229], ["Si", 0.8333, 0.0, 0.4229], ["Si", 0.6667, 0.1667, 0.4229], ["Si", 0.8333, 0.5, 0.4229], ["Si", 0.0, 0.8333, 0.4229], ["Si", 0.0, 0.3333, 0.4229], ["C", 1.0, 0.5, 0.4096], ["C", 0.1667, 0.8333, 0.4096], ["C", 0.0, 0.0, 0.4096], ["C", 0.1667, 0.3333, 0.4096], ["C", 0.3333, 0.6667, 0.4096], ["C", 0.3333, 0.1667, 0.4096], ["C", 0.5, 0.5, 0.4096], ["C", 0.6667, 0.8333, 0.4096], ["C", 0.5, 1.0, 0.4096], ["C", 0.6667, 0.3333, 0.4096], ["C", 0.8333, 0.6667, 0.4096], ["C", 0.8333, 0.1667, 0.4096], ["Si", 1.0, 0.5, 0.3693], ["Si", 0.1667, 0.8333, 0.3693], ["Si", 0.0, 0.0, 0.3693], ["Si", 0.1667, 0.3333, 0.3693], ["Si", 0.3333, 0.6667, 0.3693], ["Si", 0.3333, 0.1667, 0.3693], ["Si", 0.5, 0.5, 0.3693], ["Si", 0.6667, 0.8333, 0.3693], ["Si", 0.5, 1.0, 0.3693], ["Si", 0.6667, 0.3333, 0.3693], ["Si", 0.8333, 0.6667, 0.3693], ["Si", 0.8333, 0.1667, 0.3693], ["C", 0.1667, 0.6667, 0.3558], ["C", 0.3333, 0.0, 0.3558], ["C", 0.1667, 0.1667, 0.3558], ["C", 0.3333, 0.5, 0.3558], ["C", 0.5, 0.8333, 0.3558], ["C", 0.5, 0.3333, 0.3558], ["C", 0.6667, 0.6667, 0.3558], ["C", 0.8333, 0.0, 0.3558], ["C", 0.6667, 0.1667, 0.3558], ["C", 0.8333, 0.5, 0.3558], ["C", 0.0, 0.8333, 0.3558], ["C", 0.0, 0.3333, 0.3558], ["H", 0.1667, 0.6667, 0.333], ["H", 0.3333, 0.0, 0.333], ["H", 0.1667, 0.1667, 0.333], ["H", 0.3333, 0.5, 0.333], ["H", 0.5, 0.8333, 0.333], ["H", 0.5, 0.3333, 0.333], ["H", 0.6667, 0.6667, 0.333], ["H", 0.8333, 0.0, 0.333], ["H", 0.6667, 0.1667, 0.333], ["H", 0.8333, 0.5, 0.333], ["H", 0.0, 0.8333, 0.333], ["H", 0.0, 0.3333, 0.333], ["Si", 0.998, 0.4989, 0.9993], ["Si", 0.1672, 0.8339, 0.9998], ["Si", 0.9984, 0.001, 0.0007], ["Si", 0.1641, 0.3313, 0.0003], ["Si", 0.3328, 0.6649, 0.0001], ["Si", 0.3335, 0.1675, 0.9999], ["Si", 0.502, 0.5034, 0.0002], ["Si", 0.6676, 0.8363, 0.9993], ["Si", 0.4986, 0.9994, 0.9983], ["Si", 0.6645, 0.3327, 0.0007], ["Si", 0.8338, 0.6665, 0.9997], ["Si", 0.8306, 0.1665, 0.9991], ["C", 0.1659, 0.6664, 0.0126], ["C", 0.3326, 0.0, 0.013], ["C", 0.1664, 0.1667, 0.0135], ["C", 0.3324, 0.4985, 0.0132], ["C", 0.4989, 0.8329, 0.0125], ["C", 0.4989, 0.3348, 0.0133], ["C", 0.6684, 0.6689, 0.0132], ["C", 0.8329, 0.0015, 0.0134], ["C", 0.6646, 0.1658, 0.013], ["C", 0.8329, 0.4997, 0.0131], ["C", 0.0003, 0.8338, 0.0128], ["C", 0.9989, 0.3336, 0.0129], ["Si", 0.1665, 0.6667, 0.0533], ["Si", 0.3333, 0.9999, 0.0533], ["Si", 0.1667, 0.1666, 0.0536], ["Si", 0.3331, 0.4995, 0.0536], ["Si", 0.4999, 0.8335, 0.0531], ["Si", 0.4995, 0.3335, 0.0535], ["Si", 0.6671, 0.6671, 0.0534], ["Si", 0.8331, 0.0003, 0.0535], ["Si", 0.6662, 0.166, 0.0532], ["Si", 0.8333, 0.4998, 0.0535], ["Si", 0.0, 0.8334, 0.0534], ["Si", 0.9995, 0.3333, 0.0533], ["C", 0.1667, 0.5, 0.0669], ["C", 0.3333, 0.8333, 0.0669], ["C", 0.1667, 1.0, 0.0669], ["C", 0.3333, 0.3333, 0.0669], ["C", 0.5, 0.6667, 0.0669], ["C", 0.5, 0.1667, 0.0669], ["C", 0.6667, 0.5, 0.0669], ["C", 0.8333, 0.8333, 0.0669], ["C", 0.6667, 1.0, 0.0669], ["C", 0.8333, 0.3333, 0.0669], ["C", 0.0, 0.6667, 0.0669], ["C", 0.0, 0.1667, 0.0669], ["Si", 0.1667, 0.5, 0.1073], ["Si", 0.3333, 0.8333, 0.1073], ["Si", 0.1667, 1.0, 0.1073], ["Si", 0.3333, 0.3333, 0.1073], ["Si", 0.5, 0.6667, 0.1073], ["Si", 0.5, 0.1667, 0.1073], ["Si", 0.6667, 0.5, 0.1073], ["Si", 0.8333, 0.8333, 0.1073], ["Si", 0.6667, 1.0, 0.1073], ["Si", 0.8333, 0.3333, 0.1073], ["Si", 0.0, 0.6667, 0.1073], ["Si", 0.0, 0.1667, 0.1073], ["C", 0.1667, 0.6667, 0.1207], ["C", 0.3333, 0.0, 0.1207], ["C", 0.1667, 0.1667, 0.1207], ["C", 0.3333, 0.5, 0.1207], ["C", 0.5, 0.8333, 0.1207], ["C", 0.5, 0.3333, 0.1207], ["C", 0.6667, 0.6667, 0.1207], ["C", 0.8333, 0.0, 0.1207], ["C", 0.6667, 0.1667, 0.1207], ["C", 0.8333, 0.5, 0.1207], ["C", 0.0, 0.8333, 0.1207], ["C", 0.0, 0.3333, 0.1207], ["Si", 0.1667, 0.6667, 0.1609], ["Si", 0.3333, 0.0, 0.1609], ["Si", 0.1667, 0.1667, 0.1609], ["Si", 0.3333, 0.5, 0.1609], ["Si", 0.5, 0.8333, 0.1609], ["Si", 0.5, 0.3333, 0.1609], ["Si", 0.6667, 0.6667, 0.1609], ["Si", 0.8333, 0.0, 0.1609], ["Si", 0.6667, 0.1667, 0.1609], ["Si", 0.8333, 0.5, 0.1609], ["Si", 0.0, 0.8333, 0.1609], ["Si", 0.0, 0.3333, 0.1609], ["C", 1.0, 0.5, 0.1742], ["C", 0.1667, 0.8333, 0.1742], ["C", 0.0, 0.0, 0.1742], ["C", 0.1667, 0.3333, 0.1742], ["C", 0.3333, 0.6667, 0.1742], ["C", 0.3333, 0.1667, 0.1742], ["C", 0.5, 0.5, 0.1742], ["C", 0.6667, 0.8333, 0.1742], ["C", 0.5, 1.0, 0.1742], ["C", 0.6667, 0.3333, 0.1742], ["C", 0.8333, 0.6667, 0.1742], ["C", 0.8333, 0.1667, 0.1742], ["Si", 1.0, 0.5, 0.2146], ["Si", 0.1667, 0.8333, 0.2146], ["Si", 0.0, 0.0, 0.2146], ["Si", 0.1667, 0.3333, 0.2146], ["Si", 0.3333, 0.6667, 0.2146], ["Si", 0.3333, 0.1667, 0.2146], ["Si", 0.5, 0.5, 0.2146], ["Si", 0.6667, 0.8333, 0.2146], ["Si", 0.5, 1.0, 0.2146], ["Si", 0.6667, 0.3333, 0.2146], ["Si", 0.8333, 0.6667, 0.2146], ["Si", 0.8333, 0.1667, 0.2146], ["C", 0.1667, 0.6667, 0.228], ["C", 0.3333, 0.0, 0.228], ["C", 0.1667, 0.1667, 0.228], ["C", 0.3333, 0.5, 0.228], ["C", 0.5, 0.8333, 0.228], ["C", 0.5, 0.3333, 0.228], ["C", 0.6667, 0.6667, 0.228], ["C", 0.8333, 0.0, 0.228], ["C", 0.6667, 0.1667, 0.228], ["C", 0.8333, 0.5, 0.228], ["C", 0.0, 0.8333, 0.228], ["C", 0.0, 0.3333, 0.228], ["H", 0.1667, 0.6667, 0.2508], ["H", 0.3333, 0.0, 0.2508], ["H", 0.1667, 0.1667, 0.2508], ["H", 0.3333, 0.5, 0.2508], ["H", 0.5, 0.8333, 0.2508], ["H", 0.5, 0.3333, 0.2508], ["H", 0.6667, 0.6667, 0.2508], ["H", 0.8333, 0.0, 0.2508], ["H", 0.6667, 0.1667, 0.2508], ["H", 0.8333, 0.5, 0.2508], ["H", 0.0, 0.8333, 0.2508], ["H", 0.0, 0.3333, 0.2508], ["O", 0.8246, 0.1532, 0.619], ["In", 0.5998, 0.127, 0.7098], ["O", 0.4984, 0.3068, 0.6752], ["In", 0.6572, 0.4787, 0.6489], ["O", 0.2924, 0.622, 0.9076], ["O", 0.1419, 0.2221, 0.8556], ["In", 0.4626, 0.1354, 0.6465], ["In", 0.6907, 0.7032, 0.9402], ["O", 0.0285, 0.0292, 0.9084], ["In", 0.8638, 0.3222, 0.6471], ["In", 0.1549, 0.1975, 0.6422], ["O", 0.8355, 0.6628, 0.9645], ["In", 0.5175, 0.1639, 0.9385], ["In", 0.2848, 0.8783, 0.8262], ["O", 0.3213, 0.6474, 0.9649], ["O", 0.8511, 0.4954, 0.6669], ["O", 0.8303, 0.1807, 0.791], ["In", 0.1715, 0.6669, 0.9391], ["In", 0.4554, 0.8021, 0.7647], ["In", 0.6502, 0.0521, 0.8247], ["O", 0.322, 0.1673, 0.6199], ["O", 0.609, 0.7599, 0.7449], ["O", 0.326, 0.2219, 0.7949], ["In", 0.9805, 0.1661, 0.9392], ["O", 0.2883, 0.6434, 0.7346], ["In", 0.8686, 0.9476, 0.8762], ["O", 0.492, 0.9972, 0.9639], ["O", 0.7424, 0.6141, 0.7204], ["O", 0.6711, 0.8282, 0.6189], ["In", 0.3317, 0.4792, 0.9406], ["O", 0.901, 0.9447, 0.7281], ["In", 0.7002, 0.7809, 0.7042], ["O", 0.4563, 0.8915, 0.8497], ["In", 0.855, 0.8326, 0.6444], ["O", 0.6584, 0.3359, 0.9659], ["O", 0.8397, 0.66, 0.6192], ["O", 0.3282, 0.4739, 0.6801], ["O", 0.5202, 0.8088, 0.6779], ["O", 0.1605, 0.3254, 0.9647], ["O", 0.4834, 0.311, 0.8611], ["O", 0.3234, 0.3601, 0.9055], ["O", 0.4286, 0.4101, 0.7457], ["O", 0.1428, 0.437, 0.7874], ["O", 0.418, 0.5645, 0.8606], ["O", 0.0032, 0.6346, 0.9114], ["In", 0.9577, 0.3774, 0.8153], ["In", 0.3501, 0.8003, 0.7014], ["In", 0.4146, 0.1256, 0.7642], ["O", 0.9148, 0.9056, 0.8359], ["In", 0.1963, 0.4169, 0.8777], ["O", 0.5084, 0.5203, 0.9649], ["In", 0.8047, 0.9813, 0.7684], ["O", 0.9962, 0.505, 0.9639], ["In", 0.1482, 0.4673, 0.7017], ["O", 0.3353, 0.167, 0.9647], ["O", 0.9972, 0.4922, 0.6184], ["O", 0.0051, 0.3013, 0.9055], ["O", 0.9945, 0.798, 0.6734], ["O", 0.9119, 0.4929, 0.7842], ["O", 0.3372, 0.6716, 0.6198], ["O", 0.5035, 0.0004, 0.6196], ["In", 0.4742, 0.7607, 0.8793], ["In", 0.8161, 0.4806, 0.9371], ["O", 0.1711, 0.3527, 0.6175], ["O", 0.1648, 0.1374, 0.6825], ["In", 0.4488, 0.6194, 0.6482], ["O", 0.0069, 0.2941, 0.6732], ["O", 0.6215, 0.8938, 0.7946], ["O", 0.829, 0.1688, 0.9647], ["O", 0.9735, 0.4657, 0.7277], ["In", 0.1166, 0.6039, 0.764], ["O", 0.6612, 0.3223, 0.6201], ["In", 0.6548, 0.9756, 0.6466], ["O", 0.2459, 0.0828, 0.7361], ["In", 0.1695, 0.9554, 0.6974], ["O", 0.5043, 0.4966, 0.6196], ["O", 0.2747, 0.7922, 0.7854], ["O", 0.7809, 0.5955, 0.8572], ["In", 0.2252, 0.3137, 0.7687], ["O", 0.6742, 0.538, 0.9159], ["O", 0.4536, 0.9574, 0.736], ["In", 0.5488, 0.3046, 0.8211], ["O", 0.6471, 0.5064, 0.8002], ["O", 0.6647, 0.1561, 0.6681], ["O", 0.8173, 0.9645, 0.6734], ["O", 0.2348, 0.0184, 0.8461], ["O", 0.0022, 0.0069, 0.9653], ["In", 0.5742, 0.517, 0.8778], ["O", 0.6734, 0.8447, 0.9647], ["In", 0.1171, 0.0871, 0.8219], ["In", 0.8187, 0.3072, 0.7566], ["O", 0.7386, 0.2803, 0.8374], ["O", 0.6689, 0.7863, 0.8966], ["O", 0.09, 0.7812, 0.731], ["O", 0.1546, 0.6508, 0.6814], ["O", 0.0235, 0.4457, 0.8574], ["O", 0.1424, 0.2966, 0.7266], ["O", 0.3312, 0.0578, 0.9115], ["In", 0.3548, 0.3244, 0.705], ["O", 0.487, 0.0915, 0.8037], ["O", 0.0388, 0.0839, 0.7801], ["O", 0.7042, 0.284, 0.9118], ["O", 0.8478, 0.7781, 0.7776], ["O", 0.1656, 0.8309, 0.9638], ["In", 0.9801, 0.6184, 0.8687], ["O", 0.7668, 0.0598, 0.8628], ["O", 0.3692, 0.9928, 0.6824], ["O", 0.0587, 0.7137, 0.8299], ["O", 0.6613, 0.6617, 0.6656], ["O", 0.7846, 0.1266, 0.73], ["O", 0.6125, 0.2654, 0.7428], ["In", 0.0558, 0.6732, 0.6444], ["In", 0.9571, 0.1312, 0.7038], ["In", 0.1615, 0.9986, 0.9405], ["O", 0.1732, 0.8443, 0.619], ["In", 0.8473, 0.6937, 0.8175], ["O", 0.0034, 0.0074, 0.6191], ["In", 0.2835, 0.1684, 0.8803], ["In", 0.6386, 0.5765, 0.7593], ["In", 0.8225, 0.2606, 0.8801], ["In", 0.0402, 0.9137, 0.7557], ["In", 0.9226, 0.6107, 0.7059]]}, "definitions": "The barrier for holes is the channel's valence edge less the insulator's, and that for electrons is the insulator's conduction edge less the channel's. By our own rule, the glass's valence edge passes over one filled level for every 20 anions, which in oxides usually puts it 0.2 to 0.7 eV under the highest, and with nitrogen can put it further. Its conduction edge passes over up to as many empty levels that are spread over fewer than ten atoms.", "notes_on_the_results": {"known_limit": "Against 12 measured cases on GaN and SiC, ten of this method's conduction edges were within about 0.8 eV, as often high as low. MgO's was about 3 eV too low, and that of an oxide of Al and Ti 1.5 eV too high. So a change in the barrier for electrons between insulators was no better than predicting none. "}, "run_times": ["r²SCAN and HSE06 on the channel's crystal (8 atoms): 8 s on 16 vCPUs (Intel Xeon).", "melt, quench and vibrations of the glass with PET-MAD, 6 runs (115 atoms): 1,498 to 3,510 s each on 4 vCPUs (AMD EPYC, Intel Xeon).", "r²SCAN relaxation of the glass in the DFT code, 6 runs (115 atoms): 99 to 531 s each on 16 vCPUs (AMD EPYC, Intel Xeon).", "levels of the glass in the DFT code, once with HSE06 and twice with dielectric-dependent PBE0, 6 runs (115 atoms): 359 to 813 s each on 16 vCPUs (AMD EPYC, Intel Xeon).", "melt and quench of the insulator on the channel with PET-MAD, 10 runs (290 atoms): 817 to 3,696 s each on 16 vCPUs (AMD EPYC, Intel Xeon).", "r²SCAN relaxation of the stack in the DFT code, 10 runs (386 atoms): 225 to 794 s each on 16 vCPUs (AMD EPYC, Intel Xeon)."]}